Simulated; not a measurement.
{"formula": "HfMn2", "space_group": "P6_3/mmc", "property": "phonon spectrum", "method": {"name": "harmonic phonons by finite displacements in r²SCAN", "program": "The DFT code for the forces and phonopy 4.13 for the interpolation, with our own scripts for the force constants and sums", "known_error": "In our tests on crystals that r²SCAN makes magnetic metals, the highest optical frequency at Γ, without any longitudinal shift, was typically 4% from the measured one and at worst 19% (12 crystals), but it gave a stable ferromagnet (hcp Co) a large imaginary mode in two programs."}, "notes": ["The force constants are from frozen waves at 6 distinct wavevectors, on a superlattice that is at least 10 Å across. One 10.5 Å across wasn't run, since it might have passed our limits on one calculation's memory, time or number of runs.", "The k-mesh stands for a supercell 46 Å across, and not the 48 or more that we aim at in a metal, to keep within our limits on one calculation's memory and time.", "Its magnetic state has less symmetry than its space group, as has any distortion that comes with it, which can split modes, and where it makes two kinds of one named point, the softer is listed.", "The electrons are smeared by 0.15 eV, which weakens any anomaly that comes from the Fermi surface.", "The sums over the modes are given whether or not the crystal survives to each temperature, and leave out anharmonicity, thermal expansion, the electrons' part and the spins' part.", "The k-points can move a metal's low modes far: in our tests a denser mesh raised one by half in one metal, and made a large imaginary one real in another.", "An instability that the Fermi surface causes between the calculated wavevectors could be missed, as could a weak one to a uniform strain.", "The Debye temperature is that of a Debye spectrum with the same mean frequency, and can lie far from the usual one, which rests on the sound waves.", "The dispersion's lines are in the reciprocal axes of the conventional cell, and run from Γ up to the wave that doubles the primitive cell. A point with * is interpolated, which is least sure for the lowest branches, and can make a real mode imaginary. The moments make some equivalent directions unlike. Each line is only one of those, and its indices don't say which.", "The values leave out spin–orbit coupling.", "The remaining notes are on the crystal's structure and ground state.", "A non-collinear magnetic order, of which none was calculated, may be lower.", "r²SCAN can give a metal moments that are too large, or that the real one lacks, and can choose the wrong order.", "r²SCAN's large moments on Mn made several metals' volumes over 5% too large in our tests."], "caution": "The crystal's structure or ground state is in some doubt; see the notes after the results.", "values": {"has_imaginary_modes": false, "highest_frequency_cm-1": 328, "optical_frequencies_at_gamma_cm-1": [88, 90, 111, 115, 120, 126, 132, 139, 146, 147, 148, 149, 152, 153, 163, 165, 176, 183, 185, 186, 190, 203, 211, 214, 227, 230, 237, 245, 253, 265, 267, 323, 328], "frequencies_at_zone_boundary_cm-1": {"A": [57, 57, 57, 57, 82, 82, 126, 126, 129, 129, 136, 136, 142, 142, 152, 152, 164, 164, 174, 174, 176, 176, 188, 188, 207, 207, 229, 229, 236, 236, 241, 241, 266, 266, 326, 326], "M": [86, 87, 94, 99, 107, 113, 114, 115, 116, 127, 130, 138, 143, 150, 156, 160, 166, 177, 179, 184, 185, 204, 206, 210, 212, 212, 220, 225, 229, 233, 239, 248, 258, 268, 284, 289], "L": [91, 91, 98, 98, 108, 108, 114, 114, 125, 125, 130, 130, 153, 153, 163, 163, 172, 172, 175, 175, 197, 197, 199, 199, 216, 216, 218, 218, 232, 232, 232, 232, 251, 251, 311, 311]}, "dispersion_cm-1": {"(ζ, 0, 0)": {"ζ = 0": [0, 0, 0, 88, 90, 111, 115, 120, 126, 132, 139, 146, 147, 148, 149, 152, 153, 163, 165, 176, 183, 185, 186, 190, 203, 211, 214, 227, 230, 237, 245, 253, 265, 267, 323, 328], "ζ = 1/4*": [53, 54, 79, 92, 94, 113, 115, 122, 124, 130, 134, 145, 146, 148, 154, 161, 165, 167, 175, 177, 181, 184, 192, 197, 207, 212, 214, 227, 230, 239, 241, 251, 261, 263, 309, 314], "ζ = 1/2": [86, 87, 94, 99, 107, 113, 114, 115, 116, 127, 130, 138, 143, 150, 156, 160, 166, 177, 179, 184, 185, 204, 206, 210, 212, 212, 220, 225, 229, 233, 239, 248, 258, 268, 284, 289]}, "(ζ, ζ, 0)": {"ζ = 0": [0, 0, 0, 88, 90, 111, 115, 120, 126, 132, 139, 146, 147, 148, 149, 152, 153, 163, 165, 176, 183, 185, 186, 190, 203, 211, 214, 227, 230, 237, 245, 253, 265, 267, 323, 328], "ζ = 1/3*": [92, 92, 95, 100, 108, 109, 110, 116, 128, 130, 134, 135, 143, 158, 162, 166, 176, 177, 181, 184, 186, 193, 194, 202, 212, 212, 219, 223, 228, 229, 236, 249, 264, 270, 287, 288], "ζ = 1/2": [86, 87, 94, 99, 107, 113, 114, 115, 116, 127, 130, 138, 143, 150, 156, 160, 166, 177, 179, 184, 185, 204, 206, 210, 212, 212, 220, 225, 229, 233, 239, 248, 258, 268, 284, 289]}, "(0, 0, ζ)": {"ζ = 0": [0, 0, 0, 88, 90, 111, 115, 120, 126, 132, 139, 146, 147, 148, 149, 152, 153, 163, 165, 176, 183, 185, 186, 190, 203, 211, 214, 227, 230, 237, 245, 253, 265, 267, 323, 328], "ζ = 1/4*": [29, 29, 46, 79, 80, 103, 119, 124, 128, 131, 139, 139, 144, 145, 151, 152, 159, 166, 169, 175, 176, 183, 186, 190, 204, 210, 222, 228, 230, 239, 244, 248, 266, 267, 324, 327], "ζ = 1/2": [57, 57, 57, 57, 82, 82, 126, 126, 129, 129, 136, 136, 142, 142, 152, 152, 164, 164, 174, 174, 176, 176, 188, 188, 207, 207, 229, 229, 236, 236, 241, 241, 266, 266, 326, 326]}}, "density_of_states": {"bin_width_cm-1": 20, "percent_of_modes": [0, 0, 1, 2, 8, 9, 12, 9, 13, 9, 10, 12, 5, 4, 2, 3, 1]}, "mean_frequency_cm-1": 176, "mean_frequency_by_element_cm-1": {"Hf": 117, "Mn": 205}, "debye_temperature_of_the_mean_frequency_K": 337, "widest_gap_cm-1": 0, "zero_point_energy_meV_per_atom": 32.6, "vibrational_free_energy_meV_per_atom": {"50 K": 32, "100 K": 29, "200 K": 12, "298 K": -16, "600 K": -144, "1000 K": -373}, "vibrational_entropy_J_per_K_mol_atoms": {"50 K": 2.3, "100 K": 9.5, "200 K": 22.6, "298 K": 31.6, "600 K": 48.4, "1000 K": 61.1}, "isochoric_heat_capacity_J_per_K_mol_atoms": {"50 K": 5.9, "100 K": 15.1, "200 K": 21.6, "298 K": 23.4, "600 K": 24.5, "1000 K": 24.8}, "isochoric_specific_heat_at_298_K_J_per_g_K": 0.243, "mean_on_site_force_constant_N_per_m": {"Hf": 153, "Mn": 144}, "rms_displacement_along_one_axis_at_298_K_Å": {"Hf": 0.063, "Mn": 0.067}, "rms_displacement_along_one_axis_at_0_K_Å": {"Hf": 0.03, "Mn": 0.04}, "rms_displacement_by_axis_at_298_K_Å": {"Hf": {"c": 0.062, "perpendicular to c": 0.064}, "Mn": {"c": 0.073, "perpendicular to c": 0.065}}}, "structure": {"cell": {"a": 5.154, "c": 8.262}, "sites": [["Hf", "4f", "1/3", "2/3", 0.0681], ["Mn", "2a", 0, 0, 0], ["Mn", "6h", 0.8289, 0.6578, 0.25]], "relaxed_in": "r²SCAN", "starting_structure": "a measured one from the Crystallography Open Database"}, "ground_state": {"method": "r²SCAN", "program": "dft", "energy_above_hull_meV_per_atom": 0, "magnetic_order": "antiferromagnetic"}, "notes_on_the_results": {"notes": ["The zone's boundary is listed only where a wave doubles the cell. The softest mode there has 70% of its kinetic energy on Hf and 30% on Mn, and moves the atoms mostly perpendicular to c. Hf moves furthest.", "The spectrum has no gap wider than 6 cm⁻¹.", "The forces are those of its calculated antiferromagnetic order at 0 K.", "The remaining notes are on the crystal's structure and ground state.", "Its volume ends 7% larger than in the measured structure from which it began, which is beyond the usual error.", "In its magnetic order, a distortion strains the crystal by up to 1.3% and shifts atoms by up to 0.06 Å, which is averaged out in the structure that is given."]}, "run_times": {"this_property": ["r²SCAN single point, 55 runs (spin-polarised): from 42 s (24 atoms, 192 k-points) to 6.4 min (48 atoms, 96 k-points) on 16 vCPUs, summing to 3.5 h.", "phonopy, phonon spectrum and thermal properties from given force constants (12 atoms): 1 s on 4 vCPUs (AMD EPYC).", "phonopy, phonon density of states from given force constants (12 atoms): 2 s on 4 vCPUs (AMD EPYC).", "phonopy, phonon dispersion from given force constants (12 atoms): 1 s on 4 vCPUs (AMD EPYC).", "Together these used 57 vCPU-hours."]}}